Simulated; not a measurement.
{"series": "on bare Rh(111): first a precursor of Mo dissociates at its bond to Cl; and in this step the fragment gives Cl to the face", "what_changes": "the rest of the precursor", "about": "These values are gathered from the members' own records, and the series may have further members that aren't given here. A pair of members is compared in the methods that have both. The methods disagree on it if two put it in opposite orders, each by more than any stated margin, and it's otherwise too close to tell if one is within that margin. Signs are counted likewise. A percentage is null where the mean size is within the margin. Agreement between methods doesn't show that they're right.", "quantities": [{"quantity": "the barrier from the lowest earlier minimum on the surface to the saddle, in eV", "methods_and_checks": ["Plane-wave PAW DFT on slabs in the DFT code, with no zero-point terms. A learned potential proposed the structures, r²SCAN+rVV10 converged them, and any other method is a single point on those. This sort of step hasn't been checked against measurements. Where 17 of our saddles' energies from the gas were set against experiments, mostly for small molecules on silicon and metals, r²SCAN+rVV10 was off by 0.38 eV on average (70% of their mean size), and too low in 16. On the same structures the error was 0.30 eV (55%) in rev-vdW-DF2, 0.28 eV (51%) in RPBE. The methods' agreement is therefore also counted without them."], "members": [{"member": "MoCl₅", "note": "Its own record lists a doubt.", "r²SCAN+rVV10": 0.3, "rev-vdW-DF2": 0.3, "RPBE": 0.25}, {"member": "MoO₂Cl₂", "note": "Its own record lists a doubt.", "r²SCAN+rVV10": 0.54, "rev-vdW-DF2": 0.52, "RPBE": 0.67}], "agreement": {"margin": 0.03, "rev-vdW-DF2 against r²SCAN+rVV10": {"on_each_member's_sign": {"agree": 2, "disagree": 0}, "on_each_pair's_order": {"agree": 1, "disagree": 0}, "mean_difference": -0.01, "mean_absolute_difference_as_percent_of_the_mean_size": 2.4, "mean_absolute_difference_in_changes_between_members_as_percent_of_their_mean_size": 8.3}, "RPBE against r²SCAN+rVV10": {"on_each_member's_sign": {"agree": 2, "disagree": 0}, "on_each_pair's_order": {"agree": 1, "disagree": 0}, "mean_difference": 0.04, "mean_absolute_difference_as_percent_of_the_mean_size": 21.4, "mean_absolute_difference_in_changes_between_members_as_percent_of_their_mean_size": 75.0}}}, {"quantity": "the largest rise on the whole way from the reactants to the products, any desorption included, in eV", "methods_and_checks": ["Plane-wave PAW DFT on slabs in the DFT code, with no zero-point terms. A learned potential proposed the structures, r²SCAN+rVV10 converged them, and any other method is a single point on those. This sort of step hasn't been checked against measurements. Where 17 of our saddles' energies from the gas were set against experiments, mostly for small molecules on silicon and metals, r²SCAN+rVV10 was off by 0.38 eV on average (70% of their mean size), and too low in 16. On the same structures the error was 0.30 eV (55%) in rev-vdW-DF2, 0.28 eV (51%) in RPBE. The methods' agreement is therefore also counted without them."], "members": [{"member": "MoCl₅", "note": "Its own record lists a doubt.", "r²SCAN+rVV10": 0.3, "rev-vdW-DF2": 0.3, "RPBE": 0.25}, {"member": "MoO₂Cl₂", "note": "Its own record lists a doubt.", "r²SCAN+rVV10": 0.54, "rev-vdW-DF2": 0.52, "RPBE": 0.67}], "agreement": {"margin": 0.03, "rev-vdW-DF2 against r²SCAN+rVV10": {"on_each_member's_sign": {"agree": 2, "disagree": 0}, "on_each_pair's_order": {"agree": 1, "disagree": 0}, "mean_difference": -0.01, "mean_absolute_difference_as_percent_of_the_mean_size": 2.4, "mean_absolute_difference_in_changes_between_members_as_percent_of_their_mean_size": 8.3}, "RPBE against r²SCAN+rVV10": {"on_each_member's_sign": {"agree": 2, "disagree": 0}, "on_each_pair's_order": {"agree": 1, "disagree": 0}, "mean_difference": 0.04, "mean_absolute_difference_as_percent_of_the_mean_size": 21.4, "mean_absolute_difference_in_changes_between_members_as_percent_of_their_mean_size": 75.0}}}, {"quantity": "the reaction energy, in eV", "methods_and_checks": ["Plane-wave PAW DFT on slabs in the DFT code, with no zero-point terms. A learned potential proposed the structures, r²SCAN+rVV10 converged them, and any other method is a single point on those. This sort of step hasn't been checked against measurements. Where 17 of our saddles' energies from the gas were set against experiments, mostly for small molecules on silicon and metals, r²SCAN+rVV10 was off by 0.38 eV on average (70% of their mean size), and too low in 16. On the same structures the error was 0.30 eV (55%) in rev-vdW-DF2, 0.28 eV (51%) in RPBE. The methods' agreement is therefore also counted without them."], "members": [{"member": "MoCl₅", "note": "Its own record lists a doubt.", "r²SCAN+rVV10": -0.09, "rev-vdW-DF2": -0.27, "RPBE": -0.34}, {"member": "MoO₂Cl₂", "note": "Its own record lists a doubt.", "r²SCAN+rVV10": 0.1, "rev-vdW-DF2": 0.09, "RPBE": 0.29}], "agreement": {"margin": 0.03, "rev-vdW-DF2 against r²SCAN+rVV10": {"on_each_member's_sign": {"agree": 2, "disagree": 0}, "on_each_pair's_order": {"agree": 1, "disagree": 0}, "mean_difference": -0.095, "mean_absolute_difference_as_percent_of_the_mean_size": 100.0, "mean_absolute_difference_in_changes_between_members_as_percent_of_their_mean_size": 89.5}, "RPBE against r²SCAN+rVV10": {"on_each_member's_sign": {"agree": 2, "disagree": 0}, "on_each_pair's_order": {"agree": 1, "disagree": 0}, "mean_difference": -0.03, "mean_absolute_difference_as_percent_of_the_mean_size": 231.6, "mean_absolute_difference_in_changes_between_members_as_percent_of_their_mean_size": 231.6}}}]}